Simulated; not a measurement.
{"material": "amorphous SiO₂/largely crystalline HfO₂ with an oxide layer of Sr, at 10.9×10¹⁴ cations/cm²", "family": "thinner and thicker dipole layers between amorphous silica and largely crystalline hafnia", "design": {"dopant": "Sr", "codopant": null, "share": 50, "cations": 12}, "added_cations_1e14_per_cm2": {"Sr": 10.88}, "method": "Learned potentials made this structure. NEP89 quenched the two films, and PET-MAD relaxed them, and then, with every mass set to 25 u, melted the middle of the stack at 5000 K, held it at 3200 K for 4.5 ps, cooled it to 1400 K in 9 ps and then to 100 K, and relaxed it. r²SCAN at 500 eV (PAW, Γ point, dipole correction) then relaxed it for up to 12 steps, towards 0.12 eV/Å. Atoms tagged 0 stayed where the potentials put them, and those tagged 2 moved as one body. The undoped stacks' and crystalline oxides' values were calculated beforehand in the DFT code, with the same PAW files. A threshold shift is the vacuum step of a blank, which is the same stack with a layer of HfO₂, less this stack's. The blank's layer has as many cations as this one. What HSE06 adds to the blank is taken from a blank with eight. No cell was tested for whether bonds still join the silica to the hafnia.", "check_against_measurements": "At this dose the method failed its check. With La, Al and Y, mean shifts from the blank were 0.37 V off, where predicting no shift gives 0.29, though the three came out in the measured order. From the stack with no layer, which wasn't the check's zero, they were 0.20 V off. The measured values were interpolated or scaled from other doses, and the other elements and quantities are unchecked at this one. Measured with Sr alone, in other stacks: the most negative of five caps of unknown dose (Kirsch et al., Applied Physics Letters, 2008), whose shifts were 0.25 to 0.6 V in size (Sivasubramani et al., VLSI Symposium 2007).", "limits": "There is no silicon channel, gate metal or fixed charge, and the layer was put at the interface by hand. The potentials have no explicit long-range electrostatics. PET-MAD's energies favour large dipoles more than r²SCAN's do, so it probably exaggerates differences between layers. The slab's free faces can set its gap. The melt's height is fixed by an assumed volume for each oxide, which the added thickness mostly repeats.", "note": "This is one small glass. Its step scatters from glass to glass by 0.6 to 1.2 V, depending on the layer, so only the mean of many is a prediction. A state's shares are as the DFT code divides it among the atoms, and another division would give other shares.", "zero_of_the_shifts": "The blank only adds HfO₂ to HfO₂, which should shift nothing, yet its vacuum step lies 0.41 ± 0.05 V from that of the stack with no layer, for an unknown cause. So the zero of these shifts is unsure by about that much, and those from the blank were mostly more negative than the measured ones.", "threshold_shift_of_all_cells_V": {"mean": -1.608, "standard_error": 0.092, "cells": 128, "mean_from_the_stack_with_no_layer": -1.198}, "r2SCAN": {"vacuum_step_hafnia_less_silica_eV": -0.858, "slab_gap_eV": 3.713, "highest_filled_state_shares": {"O": 0.95, "Si": 0.04, "Hf": 0.0, "Sr": 0.01}, "lowest_empty_state_shares": {"O": 0.39, "Si": 0.0, "Hf": 0.61, "Sr": 0.0}, "threshold_shift_V": -1.166, "largest_force_left_eV_per_angstrom": 0.099, "dopants": {"Sr": {"effective_coordination_number": 5.13, "oxygen_bond_angstrom": 2.513, "share_of_its_oxygens_on_Si": 0.77, "share_of_its_oxygens_on_Hf": 0.27}}, "Si_O_Si_bridges": 38, "oxygens_on_one_Si": 20, "O_O_bonds": 0}, "structure_from_the_learned_potentials": {"cell_angstrom": [10.5, 10.5, 30.0], "elements": "O Si Si Si O O O Si O O O O O O O Si O O Si Si O O Si O O Si O O Si O Si O Si O Si O O O Si O O O O O Si Si O O O Si O O O O Si O O Si O O O O O Si O Si O Si Si Si O O O O O Hf O Hf O O Hf Hf Hf Hf Hf O O O Hf O O O O Hf O Hf O O O O O O O O O O O O O Hf O Hf Hf O Hf Hf O O O O Hf Hf O O O Hf O O Hf O Hf Hf Hf O O O Hf O O O O Hf O O Sr O Sr Sr O O O Sr O Sr O O Sr Sr O Sr Sr Sr Sr Sr O O O O", "tags": "111010100110101011000100100011101000011111101111011010101000010100111010111121111111212121222221221212221222122122211111211122211122221122122121111111111111111111111111", "positions_angstrom": [[9.583, 8.083, 13.205], [6.505, 8.481, 10.303], [2.768, 5.427, 10.485], [6.634, 8.382, 7.276], [6.791, 2.867, 19.204], [3.826, 2.789, 8.591], [7.571, 8.935, 14.724], [9.465, 2.589, 8.044], [0.504, 2.255, 7.58], [7.836, 8.565, 11.262], [10.357, 7.786, 10.74], [0.215, 10.23, 7.538], [6.202, 6.908, 10.172], [9.564, 5.928, 5.857], [3.815, 1.721, 11.07], [0.152, 10.073, 5.902], [1.124, 1.065, 13.155], [5.548, 5.35, 15.433], [8.408, 1.641, 5.607], [4.251, 2.934, 7.052], [5.741, 6.997, 7.278], [2.524, 8.337, 13.016], [5.97, 5.375, 7.199], [7.142, 5.053, 6.135], [4.102, 5.541, 9.619], [5.689, 0.572, 5.869], [8.088, 7.968, 6.733], [10.138, 7.206, 8.167], [8.972, 1.283, 10.768], [3.095, 2.22, 15.672], [5.709, 5.364, 10.028], [8.391, 1.663, 7.242], [2.94, 2.433, 9.964], [6.766, 9.087, 8.718], [2.854, 0.858, 5.915], [1.548, 0.157, 5.243], [4.211, 0.313, 5.199], [1.692, 1.407, 9.632], [0.728, 7.534, 9.375], [0.634, 4.172, 13.376], [2.296, 3.822, 10.57], [8.664, 6.072, 11.774], [0.544, 4.225, 16.057], [4.683, 4.481, 6.752], [9.084, 7.602, 11.721], [3.28, 6.998, 13.215], [3.351, 5.486, 19.233], [9.207, 2.516, 9.618], [3.076, 2.492, 5.99], [10.218, 3.966, 14.698], [7.417, 1.041, 11.003], [6.43, 4.784, 8.635], [1.44, 6.047, 9.786], [9.149, 4.119, 7.648], [4.715, 6.682, 15.165], [2.651, 0.53, 7.525], [1.787, 8.667, 9.228], [9.586, 7.378, 6.634], [9.504, 0.503, 5.209], [8.792, 3.213, 5.208], [6.974, 1.133, 5.018], [5.923, 4.442, 11.276], [6.045, 9.573, 6.364], [4.546, 1.659, 16.137], [5.433, 1.809, 6.906], [8.686, 4.574, 6.154], [5.409, 9.442, 10.918], [9.115, 9.171, 14.343], [10.094, 1.428, 13.334], [1.196, 0.878, 8.159], [9.974, 0.12, 10.484], [10.424, 8.464, 5.736], [8.379, 2.679, 21.324], [10.202, 2.349, 19.379], [1.437, 5.135, 20.935], [8.45, 6.582, 19.348], [10.178, 1.312, 23.166], [3.196, 4.091, 20.83], [4.914, 5.373, 21.258], [10.197, 5.328, 19.162], [4.933, 1.743, 19.018], [10.185, 3.976, 20.762], [10.188, 9.061, 20.89], [6.835, 9.258, 20.848], [6.678, 5.091, 24.555], [1.443, 7.858, 21.282], [4.929, 9.043, 24.919], [8.274, 0.716, 17.72], [4.929, 7.675, 23.449], [8.234, 6.532, 17.444], [3.173, 3.84, 22.969], [6.677, 6.559, 23.16], [10.181, 3.84, 22.972], [10.177, 5.089, 24.558], [3.175, 1.311, 23.164], [8.25, 1.454, 19.498], [4.925, 3.794, 24.92], [1.43, 9.04, 24.921], [6.653, 8.037, 19.298], [10.176, 6.559, 23.164], [3.572, 0.456, 20.029], [1.43, 3.793, 24.932], [1.427, 0.982, 24.981], [8.427, 0.986, 24.98], [3.07, 2.838, 19.134], [8.424, 6.238, 24.978], [6.684, 3.838, 22.972], [4.928, 0.984, 24.973], [4.928, 2.763, 21.136], [4.928, 2.425, 23.448], [6.685, 9.088, 22.966], [1.647, 1.391, 19.6], [1.427, 7.674, 23.446], [1.426, 6.236, 24.979], [8.428, 7.676, 23.447], [1.384, 6.583, 19.379], [1.496, 2.677, 21.333], [1.637, 6.75, 17.466], [1.432, 0.254, 18.063], [4.942, 8.228, 21.285], [10.178, 10.336, 24.552], [3.034, 9.263, 20.875], [1.222, 10.371, 20.89], [8.433, 5.15, 20.909], [3.179, 6.56, 23.164], [6.68, 10.34, 24.551], [10.18, 9.089, 22.965], [6.312, 0.381, 19.812], [6.663, 4.109, 20.849], [8.411, 7.894, 21.308], [1.427, 2.427, 23.455], [8.43, 2.429, 23.453], [3.177, 10.336, 24.551], [8.433, 3.794, 24.93], [3.241, 8.056, 19.313], [10.161, 7.906, 19.281], [3.176, 5.089, 24.556], [6.681, 1.311, 23.161], [8.661, 10.352, 20.674], [4.929, 6.236, 24.982], [8.431, 9.043, 24.922], [4.922, 6.702, 19.758], [3.177, 9.088, 22.964], [10.141, 9.139, 15.58], [10.168, 6.641, 16.084], [9.791, 2.34, 14.662], [6.912, 5.36, 13.233], [5.659, 0.962, 9.587], [4.95, 7.148, 13.546], [8.798, 4.771, 14.796], [6.481, 5.484, 19.245], [1.622, 9.842, 11.382], [3.013, 5.86, 12.037], [2.715, 8.962, 16.966], [5.124, 2.833, 17.193], [9.103, 0.146, 13.582], [10.214, 4.422, 11.164], [6.41, 10.387, 13.047], [4.553, 0.458, 17.346], [6.721, 9.303, 16.952], [7.134, 4.363, 16.898], [2.793, 2.776, 13.326], [10.308, 0.923, 16.558], [2.806, 4.44, 16.852], [4.791, 7.818, 16.283], [3.107, 6.275, 14.749], [5.439, 1.205, 14.884], [9.453, 2.235, 12.068]]}, "structure_after_r2SCAN": {"cell_angstrom": [10.5, 10.5, 30.0], "elements": "O Si Si Si O O O Si O O O O O O O Si O O Si Si O O Si O O Si O O Si O Si O Si O Si O O O Si O O O O O Si Si O O O Si O O O O Si O O Si O O O O O Si O Si O Si Si Si O O O O O Hf O Hf O O Hf Hf Hf Hf Hf O O O Hf O O O O Hf O Hf O O O O O O O O O O O O O Hf O Hf Hf O Hf Hf O O O O Hf Hf O O O Hf O O Hf O Hf Hf Hf O O O Hf O O O O Hf O O Sr O Sr Sr O O O Sr O Sr O O Sr Sr O Sr Sr Sr Sr Sr O O O O", "tags": "111010100110101011000100100011101000011111101111011010101000010100111010111121111111212121222221221212221222122122211111211122211122221122122121111111111111111111111111", "positions_angstrom": [[9.696, 8.11, 13.123], [6.527, 8.471, 10.293], [2.788, 5.448, 10.447], [6.634, 8.382, 7.276], [6.905, 2.966, 19.102], [3.826, 2.789, 8.591], [7.671, 8.866, 14.639], [9.465, 2.589, 8.044], [0.504, 2.255, 7.58], [7.878, 8.571, 11.226], [10.417, 7.823, 10.689], [0.215, 10.23, 7.538], [6.235, 6.901, 10.168], [9.564, 5.928, 5.857], [3.836, 1.751, 11.067], [0.152, 10.073, 5.902], [1.153, 1.116, 13.077], [5.61, 5.382, 15.372], [8.408, 1.641, 5.607], [4.251, 2.934, 7.052], [5.741, 6.997, 7.278], [2.588, 8.376, 12.993], [5.97, 5.375, 7.199], [7.142, 5.053, 6.135], [4.126, 5.546, 9.587], [5.689, 0.572, 5.869], [8.088, 7.968, 6.733], [10.138, 7.206, 8.167], [8.959, 1.276, 10.728], [3.367, 2.225, 15.442], [5.722, 5.367, 10.026], [8.391, 1.663, 7.242], [2.949, 2.444, 9.96], [6.766, 9.087, 8.718], [2.854, 0.858, 5.915], [1.548, 0.157, 5.243], [4.211, 0.313, 5.199], [1.708, 1.418, 9.627], [0.773, 7.55, 9.324], [0.63, 4.196, 13.232], [2.312, 3.845, 10.551], [8.718, 6.096, 11.703], [0.708, 4.201, 15.9], [4.683, 4.481, 6.752], [9.148, 7.623, 11.662], [3.348, 7.034, 13.16], [3.468, 5.57, 19.102], [9.18, 2.524, 9.605], [3.076, 2.492, 5.99], [10.284, 3.986, 14.599], [7.409, 1.01, 10.951], [6.43, 4.784, 8.635], [1.47, 6.058, 9.727], [9.149, 4.119, 7.648], [4.785, 6.718, 15.097], [2.651, 0.53, 7.525], [1.845, 8.673, 9.178], [9.586, 7.378, 6.634], [9.504, 0.503, 5.209], [8.792, 3.213, 5.208], [6.974, 1.133, 5.018], [5.923, 4.475, 11.297], [6.045, 9.573, 6.364], [4.728, 1.629, 16.084], [5.433, 1.809, 6.906], [8.686, 4.574, 6.154], [5.419, 9.409, 10.921], [9.203, 9.167, 14.279], [10.118, 1.451, 13.267], [1.196, 0.878, 8.159], [9.991, 0.142, 10.425], [10.424, 8.464, 5.736], [8.499, 2.764, 21.202], [10.31, 2.422, 19.263], [1.561, 5.227, 20.824], [8.572, 6.65, 19.209], [10.295, 1.406, 23.035], [3.308, 4.186, 20.705], [5.026, 5.472, 21.123], [10.335, 5.388, 19.048], [5.037, 1.819, 18.965], [10.308, 4.05, 20.636], [10.299, 9.121, 20.761], [6.958, 9.325, 20.707], [6.795, 5.185, 24.424], [1.557, 7.937, 21.154], [5.046, 9.137, 24.788], [8.338, 0.855, 17.591], [5.046, 7.769, 23.318], [8.392, 6.5, 17.325], [3.29, 3.934, 22.838], [6.794, 6.652, 23.029], [10.298, 3.934, 22.841], [10.294, 5.183, 24.426], [3.292, 1.405, 23.032], [8.355, 1.544, 19.388], [5.042, 3.887, 24.788], [1.547, 9.133, 24.79], [6.783, 8.136, 19.139], [10.294, 6.653, 23.033], [3.669, 0.563, 19.969], [1.547, 3.886, 24.8], [1.544, 1.076, 24.85], [8.544, 1.08, 24.849], [3.179, 2.932, 19.008], [8.541, 6.331, 24.847], [6.802, 3.932, 22.84], [5.046, 1.078, 24.842], [5.04, 2.851, 21.014], [5.045, 2.519, 23.317], [6.802, 9.182, 22.834], [1.752, 1.479, 19.47], [1.544, 7.768, 23.315], [1.543, 6.33, 24.847], [8.545, 7.77, 23.316], [1.507, 6.655, 19.254], [1.61, 2.766, 21.205], [1.757, 6.794, 17.342], [1.565, 0.386, 17.903], [5.06, 8.308, 21.141], [10.295, 10.43, 24.421], [3.14, 9.344, 20.745], [1.315, 10.435, 20.713], [8.555, 5.234, 20.776], [3.296, 6.654, 23.033], [6.797, 10.433, 24.42], [10.297, 9.182, 22.834], [6.426, 0.479, 19.735], [6.78, 4.212, 20.727], [8.526, 7.969, 21.18], [1.544, 2.521, 23.324], [8.547, 2.523, 23.322], [3.294, 10.43, 24.419], [8.55, 3.888, 24.799], [3.34, 8.154, 19.175], [10.282, 7.982, 19.138], [3.294, 5.182, 24.424], [6.798, 1.404, 23.03], [8.784, 10.408, 20.494], [5.046, 6.33, 24.85], [8.548, 9.136, 24.791], [5.036, 6.795, 19.613], [3.294, 9.182, 22.833], [10.244, 9.159, 15.499], [10.308, 6.658, 15.968], [9.822, 2.374, 14.584], [7.002, 5.432, 13.202], [5.621, 0.9, 9.553], [5.018, 7.191, 13.476], [8.891, 4.816, 14.742], [6.596, 5.577, 19.123], [1.63, 9.838, 11.363], [3.048, 5.906, 11.985], [2.786, 9.032, 16.834], [5.268, 2.838, 17.103], [9.157, 0.152, 13.538], [10.206, 4.42, 11.045], [6.482, 10.324, 13.006], [4.588, 0.498, 17.335], [6.713, 9.523, 16.774], [7.244, 4.39, 16.824], [2.769, 2.899, 13.224], [10.372, 0.939, 16.45], [2.959, 4.435, 16.747], [4.858, 7.862, 16.201], [3.183, 6.29, 14.676], [5.75, 0.976, 15.031], [9.43, 2.236, 12.019]]}, "run_times": ["melt and quench of 2 cells with the learned potential PET-MAD, 64 runs (168 atoms): 3,206 to 5,577 s each on 4 vCPUs (AMD EPYC, Intel Xeon).", "r²SCAN relaxation, 128 runs (168 atoms): 98 to 1,326 s each on 16 vCPUs (AMD EPYC, Intel Xeon).", "HSE06 single point, 4 runs (168 atoms): 426 to 1,154 s each on 16 vCPUs (AMD EPYC, Intel Xeon)."]}